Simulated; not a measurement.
{"formula": "KYPaS4", "space_group": "Imma", "property": "relaxed structure and formation energy", "method": {"name": "r²SCAN+rVV10", "program": "dft", "known_error": "On compounds of Pa to Cm in our tests, with or without rVV10, it missed over 50 measured formation enthalpies by 0.07 to 0.08 eV per atom and 147 volumes by 2.2% on average. Its competing phases and elements may have used any of our builds. Put on one zero, their energies agreed within 0.13 meV per atom in nine of ten, but about one magnetic run in fifty ended in another state."}, "notes": ["A learned potential took the relaxation's first steps, and DFT finished it. No distortion of lower symmetry was looked for, except any that an order of spins or orbitals brings, so the crystal may be unstable against one.", "The values with spin–orbit coupling rest on a further run, with no atom moved and the spins started along c. All the others leave it out. With Pa to Cm we haven't tested the coupling's effect on the formation energy against measurement, and it can differ much between functionals and between programs.", "The hull is built from a list of measured and predicted phases of these elements, in the same method. Most of those were relaxed by a learned potential and then loosely by DFT, which in a few left the potential's cell as it was.", "In our tests the cohesive energies of 22 transition metals missed by 0.4 eV per atom on average, and a compound carries its elements' errors in proportion.", "In our tests the cohesive energies of Th to Cm missed by up to 1 eV per atom.", "A label such as S1 counts that element's sites, in the structure's order.", "The formation energy is relative to bcc K, hcp Y (ferromagnetic in r²SCAN+rVV10, unlike the real metal; the moments lower that metal by about 40 meV per Y atom), tetragonal Pa and orthorhombic S₈.", "Our list of phases has no other structure of this formula, so none was compared.", "Few compounds of Pa have been made, so a missing competing phase is likelier than usual.", "A partly filled 5f shell has several states in r²SCAN, and a calculation can end in one that is up to 0.1 eV per atom above the lowest, with another gap and another ranking of the magnetic orders.", "The moments on protactinium are the spins alone, without the orbital moment, which opposes the spin and is usually as large or larger. The real moments on protactinium, and their order, may be quite different, or they may vanish.", "Protactinium has no stable isotope, so this crystal is radioactive.", "Its two gaps alone don't show whether spin–orbit coupling has inverted the bands.", "With spin–orbit coupling a gap in r²SCAN+rVV10 is usually too narrow, unless the bands are inverted, so it needn't be nearer the real one than the gap without.", "r²SCAN+rVV10 can choose the wrong magnetic order, or give one to a crystal that really has none."], "caution": "Some of these results are doubtful; see the notes after them.", "structure": {"cell": {"a": 8.277, "b": 8.529, "c": 11.692}, "sites": [["K", "4e", 0, 0.25, 0.6339], ["Y", "4c", 0.25, 0.25, 0.25], ["Pa", "4a", 0, 0, 0], ["S", "8h", 0, 0.0391, 0.2317], ["S", "8i", 0.2124, 0.25, 0.0142]], "relaxed_in": "r²SCAN+rVV10", "before_relaxation": {"source": "a calculated one from the Alexandria database", "space_group": "Imma", "cell": {"a": 8.37, "b": 8.449, "c": 11.846}, "sites": [["K", "4e", 0, 0.25, 0.6288], ["Y", "4c", 0.25, 0.25, 0.25], ["Pa", "4a", 0, 0, 0], ["S", "8h", 0, 0.0367, 0.2285], ["S", "8i", 0.2104, 0.25, 0.0163]]}}, "values": {"formation_energy_eV_per_atom": -1.979, "energy_above_hull_meV_per_atom": 111, "cohesive_energy_eV_per_atom": 5.47, "band_gap_eV": 0.51, "gap_is_direct": true, "least_direct_gap_eV": 0.51, "density_g_per_cm3": 3.92, "volume_Å3_per_atom": 29.48, "magnetic_order": "ferromagnetic", "kind_of_order_is_decided_in_this_method": false, "net_moment_μB_per_formula_unit": 1.0, "formation_energy_with_spin_orbit_eV_per_atom": -1.976, "band_gap_with_spin_orbit_eV": 0.35, "dimensions_of_bonding": 3, "is_polar": false, "nearest_neighbours_Å": {"Pa–S": 2.73, "Y–S": 2.75, "K–S": 2.92}, "neighbours": {"K": "4 S (2 at 2.92 and 2 at 2.94 Å) [KS₄ tetrahedron, angles 108 to 115°]", "Y": "6 S (4 at 2.75 and 2 at 2.77 Å) [YS₆ octahedron, angles 81 to 99°]", "Pa": "6 S (2 at 2.73 and 4 at 2.77 Å) [PaS₆ octahedron, angles 79 to 101°]", "S1": "1 Pa at 2.73 Å, 2 Y at 2.75 Å and 1 K at 2.92 Å", "S2": "2 Pa at 2.77 Å, 1 Y at 2.77 Å and 1 K at 2.94 Å"}, "lowest_mixture_of_other_formulas": [{"formula": "KYS2", "space_group": "R-3m", "share_of_atoms": 0.571, "formation_energy_eV_per_atom": -2.206, "structure_is_from": "the Materials Project"}, {"formula": "PaS2", "space_group": "P-62m", "share_of_atoms": 0.429, "formation_energy_eV_per_atom": -1.935, "structure_is_by_analogy": true}], "energy_above_that_mixture_meV_per_atom": 111}, "notes_on_the_results": {"notes": ["The lowest orders that were compared lie within 1 meV per magnetic atom of each other, so in this method the crystal would order only below about 10 K, if at all, unless other pairs of spins couple more strongly.", "Through its 6 S, Y shares edges with 2 Y and 4 Pa. Through its 6 S, Pa shares edges with 4 Y and 2 Pa. That count leaves out K.", "The magnetic order is undecided, since the lowest states are too close to rank with confidence.", "The gap depends on the order: in r²SCAN+rVV10 and on the same k-points, another state, with opposed spins and no net moment, has a gap that is 0.09 eV wider.", "The band gap is direct, at Γ. Both edges of the gap belong to the majority spin. r²SCAN puts the filled 5f levels of protactinium too high and the empty ones too low, so the real gap may be much wider than r²SCAN's."]}, "run_times": {"relaxation_and_ground_state": ["The learned potential PET-MAD, first guess at the structure, which DFT may not use (14 atoms): 16 s on 4 vCPUs (AMD EPYC).", "r²SCAN+rVV10 single point, 3 runs (14 atoms): from 19 s (48 k-points, light settings) to 32 s (3×3×3 k-mesh, spin-polarised) on 4 vCPUs (Intel Xeon), summing to 80 s.", "r²SCAN+rVV10 single point, 11 runs (spin-polarised): from 18 s (14 atoms, 48 k-points, light settings) to 2.4 min (28 atoms, 64 k-points) on 16 vCPUs, summing to 7.4 min.", "r²SCAN+rVV10 relaxation (14 atoms, 48 k-points, spin-polarised, 6 steps): 42 s on 16 vCPUs (Intel Xeon).", "r²SCAN+rVV10 single point with band energies, 3 runs (14 atoms, spin-polarised): from 17 s (3×3×3 k-mesh, bands at 12 k-points) to 48 s (128 k-points, bands at 76 k-points) on 16 vCPUs (Intel Xeon), summing to 90 s.", "r²SCAN+rVV10+SOC single point with band energies, 2 runs (14 atoms, 3×3×3 k-mesh): 16 s (bands at 12 k-points) and 56 s (with a search for the band edges over many further k-points) on 16 vCPUs (Intel Xeon).", "Together these used 3.0 vCPU-hours."]}}